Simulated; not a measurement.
{"formula": "Ca2AgAl", "space_group": "P4/mmm", "property": "orbital make-up of the electronic states", "method": {"name": "r²SCAN, with Löwdin's projections of the states", "program": "our DFT code", "known_error": "In our tests on 61 crystals, our DFT code and VASP agreed within 0.05 eV on a centre and 1 point on a share nine times in ten, but another choice of orbitals often changes a share by 10 to 60% of itself, and typically moves a centre by 0.1 eV, or by 0.3 for an early metal's d and 0.7 for a metal's p."}, "notes": ["Our DFT code projects the states on free atoms' orbitals, made orthogonal by Löwdin's method, and our own script averages over energy, so counts and shares are approximate.", "A shell's centre is the mean energy of the middle 80% of its filled states, over all its element's atoms, and its marks are the means around their 10% and 90% points. Its count includes its share of the bonds, so a formally empty shell has one too.", "Energies are from the Fermi level, and states are counted down to −12 eV, or −17 for Al 3p. A shell may have gaps between its marks, so its centre is a mean and needn't be a level. Weight in a distant band can pull a mark far out, and the centre too.", "Densities of states are of both spins, and are converged to about 5%, except beside narrow peaks and in dips. Those at the Fermi level are averaged over about 0.1 eV, so beside a steep edge they take in its tail.", "The rest of the states lies in shells that aren't named, such as most elements' outer s, or in no orbital, as between the atoms. Most metals' empty p shells aren't projected on, so their neighbours' counts and shares take in part of that weight.", "The empty d shell of Ca is projected on for the shares, and not for the counts.", "The d shell of Ca is wide enough to take in part of the neighbours' states, so its weight at the Fermi level can be too high."], "values": {"filled_shells": {"Ag 4d": {"electrons_per_atom": 9.9, "centre_eV": -4.94, "lower_mark_eV": -5.2, "upper_mark_eV": -4.6}, "Al 3p": {"electrons_per_atom": 2.9, "centre_eV": -1.37, "lower_mark_eV": -4.0, "upper_mark_eV": -0.3}}, "states_at_the_fermi_level_per_eV_per_atom": 0.6, "mean_states_per_eV_per_atom_in_ranges_from_the_fermi_level": {"−1.5 to 0 eV": 0.53, "−0.3 to 0 eV": 0.59, "0 to 0.3 eV": 0.59, "0 to 1.5 eV": 0.47}, "shares_at_the_fermi_level_percent": {"Ca 3d": 43, "Al 3p": 30, "Ag 4d": 2, "the rest": 25}, "states_at_the_fermi_level_per_eV_per_atom_of_its_element": {"Ca 3d": 0.52, "Ag 4d": 0.037, "Al 3p": 0.72}}, "structure": {"cell": {"a": 3.581, "c": 7.916}, "sites": [["Ca", "2g", 0, 0, 0.2436], ["Ag", "1c", 0.5, 0.5, 0], ["Al", "1d", 0.5, 0.5, 0.5]], "relaxed_in": "r²SCAN", "starting_structure": "a calculated one from the Alexandria database"}, "ground_state": {"method": "r²SCAN", "program": "our DFT code", "energy_above_hull_meV_per_atom": 70, "magnetic_order": "none"}, "notes_on_the_results": {"notes": ["Within 1.5 eV of the Fermi level the density of states, per eV and atom and averaged over about 0.1 eV, is highest (0.66) at −0.70 eV. Within 1.5 eV of the Fermi level it is lowest (0.41) at −1.05 eV."]}, "run_times": {"this_property": ["Our DFT code, r²SCAN single point with density of states, 2 runs (4 atoms, 500 k-points, 2,916-point k-mesh for the density of states): 27 to 33 s each on 4 vCPUs (Intel Xeon).", "Of these, the runs added for the analysis of the shells (methods run: r²SCAN) used 2.2 vCPU-minutes.", "Of these, the runs added for the analysis of the Fermi level (methods run: r²SCAN) used 1.8 vCPU-minutes.", "A calculation may also rest on runs that weren't added for it."]}}